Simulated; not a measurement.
{"formula": "Sc2(CN2)3", "space_group": "R-3c", "property": "point defect", "of": {"defect": "interstitial N"}, "method": {"name": "DD-RSH-CAM supercell at one k-point, with the atoms held where r²SCAN left them after a search in PBEsol, and corrected for its size", "program": "VASP 6.6.1, with our DFT code for the band gap and the permittivities, and pydefect 0.10.1 for the correction"}, "notes": ["Charges from +1 to −3 were calculated, in a supercell of 66 atoms whose images lie 10.2 Å apart. There, at one mean-value k-point, away from Γ, VASP relaxed 16 defect structures with PBEsol, and then, with r²SCAN, the best at each charge that the defect held. A relaxation stops, often at its first step in the second functional, once it is predicted to gain under 4 meV more in the first or 8 meV in the second, and that gain is counted. One that runs out of steps may have up to 50 meV left. The size correction (after Kumagai and Oba) uses a static permittivity of 7.6 to 18.4 by axis.", "Only its likeliest places were calculated, so a lower one may have been missed. Only the nearest neighbours are listed, so longer bonds may be left out.", "The remaining notes are on the crystal's structure and ground state.", "The gap in r²SCAN is typically 20 to 30% too narrow, by our tests."], "caution": "Some of these results are doubtful; see the notes after them.", "structure": {"cell": {"a": 5.958, "c": 28.96}, "sites": [["Sc", "12c", 0, 0, 0.1649], ["C", "18e", 0.3026, 0, 0.25], ["N", "36f", 0.0011, 0.4021, 0.957]], "relaxed_in": "r²SCAN", "starting_structure": "a calculated one from the Materials Project"}, "values": {"host_band_gap_eV": 5.98, "stable_charges": [1, -1, -3], "transition_levels": [{"charges": "+1/-1", "above_valence_band_eV": 3.26, "below_conduction_band_eV": 2.72}, {"charges": "-1/-3", "above_valence_band_eV": 4.0, "below_conduction_band_eV": 1.98}]}, "ground_state": {"method": "r²SCAN", "program": "our DFT code", "energy_above_hull_meV_per_atom": 0, "magnetic_order": "none"}, "notes_on_the_results": {"notes": ["VASP then ran DD-RSH-CAM on five of the defect's structures and on the perfect cell, with the atoms held. Those are the states that were stable in r²SCAN or might become so, and the hybrid hasn't tested any other charge. The valence-band top is the perfect cell's highest level, moved by r²SCAN's step from its k-point to the true top, and the gap of 6.0 eV is DD-RSH-CAM's by our DFT code. DD-RSH-CAM's share of exact exchange falls from 100% at short range to 23% at long range, which is the inverse of the crystal's electronic permittivity, and is half way between at 0.4 Å.", "As the Fermi level rises through the gap, the defect's charge goes from +1 to −1, then −3. (+1/−1) lies 3.26 eV above the valence-band top and 2.72 eV below the conduction-band bottom. It takes more than one electron at once (negative U), and there the charge 0 lies 0.34 eV higher. (−1/−3) lies 4.00 eV above the valence-band top and 1.98 eV below the conduction-band bottom. It takes more than one electron at once (negative U), and there the charge −2 lies 0.45 eV higher.", "Counting from the valence-band top, the study from r²SCAN's energies, in HSE06's gap of 4.7 eV, has (+1/−1) at 2.50 eV; (−1/−3) at 3.09 eV. That puts (+1/−1) 2.17 eV and (−1/−3) 1.58 eV below HSE06's conduction-band bottom.", "At a charge of −3, it has 2 C at 1.38 Å, and one C atom has moved 0.8 Å towards it. At a charge of −1, it has 1 C at 1.37 Å and 1 N at 1.65 Å, and one N atom has moved 0.8 Å away from it. At a charge of +1, it has 1 N at 1.11 Å, and one N atom has moved 1.7 Å towards it.", "At a charge of +1, DD-RSH-CAM leaves a force of 2.7 eV/Å, net of any in the perfect cell, on an atom, so that state might gain up to some tenths of an eV by relaxing."], "on_the_method": {"known_error": "This sort of defect wasn't checked systematically, but donors' levels deeper than 0.1 eV were 0.4 eV from measured ones on average, and anion vacancies' 0.2 eV."}}, "run_times": {"this_property": ["Our DFT code, r²SCAN DFPT permittivity and Born charges with their ground state (22 atoms, 32 k-points, further k-points of its own for the field's response): 14 s on 16 vCPUs (AMD EPYC).", "Our DFT code, RPA@r²SCAN dielectric matrix at one q-point with its ground state (22 atoms, 4 k-points, 1,238 empty bands, 150 eV screening cutoff): 23 s on 16 vCPUs (AMD EPYC).", "Our DFT code, DD-RSH-CAM single point (22 atoms, 25 k-points): 26 s on 16 vCPUs (AMD EPYC).", "Our DFT code, DD-RSH-CAM's screened stand-in single point with band energies (22 atoms, 25 k-points, bands at 6 k-points): 1.9 min on 16 vCPUs (AMD EPYC).", "Our DFT code, r²SCAN single point (22 atoms, 32 k-points): 6 s on 4 vCPUs (AMD EPYC 9R45).", "Our DFT code, HSE06 single point with band energies (22 atoms, 25 k-points, bands at 6 k-points): 93 s on 16 vCPUs (AMD EPYC).", "Our DFT code, r²SCAN single point with band energies (22 atoms, 64 k-points, bands at 4 k-points): 9 s on 4 vCPUs (AMD EPYC).", "Our DFT code, r²SCAN DFPT Γ-point phonons, permittivity and Born charges with their ground state (22 atoms, 32 k-points, further k-points of its own for the field's response): 82 s on 4 vCPUs (Intel Xeon 6975P-C).", "pydefect, finite-size charge corrections, 23 runs: 2 to 4 s each on 4 vCPUs (AMD EPYC), summing to 62 s.", "Its runs, timed or not, include those on the perfect crystal, and the semilocal search for the defect's structures."]}}